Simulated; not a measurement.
{"formula": "TiNb3O6", "space_group": "R-3", "property": "point defect", "of": {"defect": "C on O's site", "site": ["O", "18f", 0.0273, 0.2068, 0.6731]}, "method": {"name": "HSE06 supercell at one k-point, with the atoms held where r²SCAN left them after a search in PBEsol, and corrected for its size", "program": "VASP 6.6.1, with our DFT code for the band gap and the permittivities, and pydefect 0.10.1 for the correction", "known_error": "Only two deep acceptors' levels were checked, which were 0.06 and 0.13 eV deeper than measured."}, "notes": ["Only the nearest neighbours are listed, so longer bonds may be left out."], "caution": "Some of these results are doubtful; see the notes after them.", "values": {"host_band_gap_eV": 1.36, "stable_charges": null, "transition_levels": [{"charges": "0/-2", "above_valence_band_eV": null, "below_conduction_band_eV": null}]}, "structure": {"cell": {"a": 7.924, "c": 14.418}, "sites": [["Ti", "6c", 0, 0, 0.2264], ["Nb", "18f", 0.0215, 0.2172, 0.4222], ["O", "18f", 0.0273, 0.2068, 0.6731], ["O", "18f", 0.0759, 0.237, 0.1664]], "relaxed_in": "r²SCAN", "starting_structure": "a calculated one from the Materials Project"}, "ground_state": {"method": "r²SCAN", "program": "our DFT code", "energy_above_hull_meV_per_atom": 0, "magnetic_order": "none"}, "notes_on_the_results": {"notes": ["Charges from 0 to −2 were calculated, in a supercell of 80 atoms whose images lie 10.3 Å apart. There, at one mean-value k-point, away from Γ, VASP relaxed seven defect structures with PBEsol, and then, with r²SCAN, the best at each charge that the defect held. A relaxation stops, often at its first step in the second functional, once it is predicted to gain under 4 meV more in the first or 8 meV in the second, and that gain is counted. One that runs out of steps may have up to 50 meV left. The size correction (after Kumagai and Oba) uses a static permittivity of 17 to 25 by axis. Of two sites it is on the one that is lowest at a charge of −2, by 0.81 eV in PBEsol. Its other charges were started only there, and on another site its levels may differ.", "VASP then ran HSE06 on two of the defect's structures and on the perfect cell, with the atoms held. Those are the states that were stable in r²SCAN or might become so, and the hybrid hasn't tested any other charge. The valence-band top is the perfect cell's highest level, moved by r²SCAN's step from its k-point to the true top, and the gap of 1.4 eV is HSE06's by our DFT code.", "As the Fermi level rises through the gap, the defect's charge seems to go from 0 to −2. (0/−2) isn't settled: at a charge of −1, not every starting structure settled in the search for a distortion that traps its hole. Whatever that state's energy, the charges 0 and −2 cross 0.59 eV above the valence-band top and 0.77 eV below the conduction-band bottom. The charge of 0 may not be stable at all, since the state at a charge of −1 may lie lower. No positive state was found to be stable in the gap.", "Counting from the valence-band top, the study from r²SCAN's energies, in the same gap, has (0/−2) unsettled at 0.62 eV. Not all of that study's levels are settled.", "At a charge of −2, it has 1 Ti at 2.01 Å and 3 Nb at 2.03 to 2.15 Å, where O had 3 Nb at 2.07 to 2.21 Å and 1 Ti at 2.12 Å. At a charge of 0, it has 3 Nb at 2.00 to 2.14 Å and 1 Ti at 2.08 Å, where O had 3 Nb at 2.07 to 2.21 Å and 1 Ti at 2.12 Å.", "No run was made at a positive charge, since the search stops where PBEsol shows no level of the defect's own for more holes, so such a state isn't ruled out. Not every starting structure settled in the search for a distortion that traps a hole at a charge of −2, so a lower state at a charge of −1 may have been missed.", "The remaining notes are on the crystal's structure and ground state.", "At its size, the gap in r²SCAN is typically 20 to 40% too narrow, by our tests, and can be under half the real one."]}, "run_times": {"this_property": ["Our DFT code, r²SCAN single point (20 atoms, 50 k-points): 8 s on 4 vCPUs (AMD EPYC).", "Our DFT code, HSE06 single point (20 atoms, 4×4×4 k-mesh): 51 s on 16 vCPUs (AMD EPYC).", "Our DFT code, r²SCAN single point with band energies (20 atoms, 80 k-points, bands at 4 k-points): 9 s on 4 vCPUs (AMD EPYC).", "Our DFT code, r²SCAN DFPT Γ-point phonons, permittivity and Born charges with their ground state (20 atoms, 80 k-points, 80-point k-mesh for the density and further k-points of its own for the field's response): 44 s on 16 vCPUs (AMD EPYC).", "pydefect, finite-size charge corrections, 7 runs: 2 to 3 s each on 4 vCPUs, summing to 18 s.", "Its runs, timed or not, include those on the perfect crystal, and the semilocal search for the defect's structures."]}}